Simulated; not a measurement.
{"formula": "CrPd8Au2", "space_group": "C2/m", "property": "Mössbauer parameters", "of": {"nucleus": "197Au"}, "method": {"name": "r²SCAN", "program": "dft", "known_error": "Those of linear gold(I) were 11 to 38% too small, and those of square-planar gold(III) up to 1.9 mm/s off, most of all where the measured one is near zero. These runs use the DFT code's usual PAW data, as the ground state did."}, "notes": ["The hyperfine field rests on the calculated magnetic order, leaves out its orbital and dipolar parts, which can be as large, and isn't given as a value. It has hardly been tested at this nucleus, and may be several times off.", "Spin–orbit coupling is left out, which can move the gradients at and beside Au. In our tests it moved some heavy elements' by next to nothing, and Bi's in Bi₂Se₃ by over half.", "The gradients are those of the magnetic state, whose order, uneven filling of the orbitals or slight distortion can give a site a gradient or an asymmetry that the structure's symmetry forbids.", "The remaining notes are on the crystal's structure and ground state.", "r²SCAN puts the magnetic metals Cr, Fe and Co too low in energy beside many of their compounds, so one that has been made can seem unstable, most of all where that element is among its competing phases.", "r²SCAN can give a metal moments that are too large, or that the real one lacks, and can choose the wrong order."], "caution": "The crystal's structure or ground state is in some doubt; see the notes after the results.", "values": {"sites": {"Au": {"isomer_shift_mm_per_s": null, "quadrupole_splitting_mm_per_s": -0.11, "Vzz_1e21_V_per_m2": -1.01, "asymmetry": 0.59, "Vzz_axis": "at 31° to its shortest bond (to Pd)", "contact_hyperfine_field_T": null}}}, "structure": {"cell": {"a": 14.181, "b": 3.947, "c": 6.248, "beta": 105.7}, "sites": [["Cr", "2a", 0, 0, 0], ["Pd", "4i", 0.0874, 0, 0.4444], ["Pd", "4i", 0.1785, 0, 0.9087], ["Pd", "4i", 0.3683, 0, 0.8272], ["Pd", "4i", 0.4555, 0, 0.2719], ["Au", "4i", 0.2737, 0, 0.3609]], "relaxed_in": "r²SCAN", "starting_structure": "a calculated one from the Alexandria database"}, "ground_state": {"method": "r²SCAN", "program": "dft", "energy_above_hull_meV_per_atom": 9, "magnetic_order": "ferromagnetic", "kind_of_order_is_decided_in_this_method": false}, "notes_on_the_results": {"notes": ["The parameters are for atoms at rest. Velocities are for the γ ray of 77.3 keV. The splitting has the sign of eQVzz, for the ground level's tabulated quadrupole moment Q of +547 mb (Stone, IAEA, INDC(NDS)-0833, 2021).", "At Au the isomer shift comes out as +0.95 mm/s.", "At Au, a coarser mesh of k-points changes the quadrupole splitting by 0.02 mm/s.", "At Au the calculation gives a contact hyperfine field of −4.1 T, counted as positive along the crystal's net spin moment.", "By Löwdin's projections in the DFT code, Au's d orbitals hold 9.72 electrons, and dxy + dx²−y² − (dxz + dyz)/2 − dz² is +0.01, with z along the axis of Vzz. These counts move charge from anions to cations, so they compare only between sites with like neighbours, and to about 0.03 electron. A positive imbalance makes Vzz more positive, but uneven p orbitals, which aren't counted, often outweigh it.", "The isomer shift is against a source in Pt, from the density at the nucleus by a straight line that is fitted to the measured shifts of 12 sites. It misses those by nearly a fifth of their range, so the shift isn't given as a value.", "The remaining notes are on the crystal's structure and ground state.", "The magnetic order is undecided, since the lowest states are too close to rank with confidence."]}, "run_times": {"this_property": ["r²SCAN single point with electric field gradients (11 atoms, 1,250 k-points, spin-polarised): 3.4 min on 16 vCPUs (Intel Xeon).", "r²SCAN single point with electric field gradients on a coarser k-mesh as a check (11 atoms, 600 k-points, spin-polarised): 2.5 min on 16 vCPUs (Intel Xeon).", "r²SCAN single point (11 atoms, 640 k-points, spin-polarised): 94 s on 16 vCPUs (AMD EPYC).", "Together these used 2.0 vCPU-hours."]}}